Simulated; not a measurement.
{"formula": "Sc2Ti2CSb2", "space_group": "I4/mmm", "property": "Bader charges", "method": {"name": "r²SCAN, with Bader's analysis of the density", "program": "our DFT code", "known_error": "In our tests on over 100 crystals, our DFT code's and VASP's mean charges of an element differed by 0.01 e in the median, and by about 0.3 e at most, in perchlorates, where our DFT code's match a calculation with all the electrons."}, "notes": ["A Bader charge is not an oxidation state: in a salt it's usually smaller, and in an alloy it also counts how the atoms share the space.", "Our own script averages the atoms' charges, and gives any maximum of the density on a bond between two like atoms of a non-metal or metalloid to those atoms.", "Electrons between the atoms, as in an electride, count as an atom's unless the density has a maximum there.", "The values leave out spin–orbit coupling."], "caution": "The crystal's structure or ground state is in some doubt; see the notes after the results.", "structure": {"cell": {"a": 4.225, "c": 14.705}, "sites": [["Sc", "4e", 0, 0, 0.1567], ["Ti", "4c", 0, 0.5, 0], ["C", "2a", 0, 0, 0], ["Sb", "4e", 0, 0, 0.3586]], "relaxed_in": "r²SCAN", "starting_structure": "a calculated one from the Alexandria database"}, "values": {"mean_charges_e": {"Sc": 1.51, "Ti": 1.33, "C": -2.17, "Sb": -1.75}, "mean_basin_volumes_Å3": {"Sc": 12.0, "Ti": 10.8, "C": 14.2, "Sb": 35.7}}, "ground_state": {"method": "r²SCAN", "program": "our DFT code", "energy_above_hull_meV_per_atom": 52, "magnetic_order": "antiferromagnetic"}, "notes_on_the_results": {"notes": ["The remaining notes are on the crystal's structure and ground state.", "Only some starts reach its moments, and DFT often gives such a metal moments that the real one lacks, so this one's may not be real."]}, "run_times": {"this_property": ["Our DFT code, r²SCAN single point with Bader charges (14 atoms, 400 k-points, spin-polarised): 81 s on 16 vCPUs (AMD EPYC)."]}}